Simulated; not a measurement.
{"series": "A free film of polar orthorhombic (Pca2₁) Hf0.5Zr0.5O2 with (111) faces, in a 1×2 cell, at its crystal's own lattice, with 1 × (O²⁻ added on the polarisation's positive face and O²⁻ taken off on its negative one) in the cell", "what_changes": "the thickness", "about": "These values are gathered from the members' own records, and the series may have further members that aren't given here. A pair of members is compared in the methods that have both. The methods disagree on it if two put it in opposite orders, each by more than any stated margin, and it's otherwise too close to tell if one is within that margin. Signs are counted likewise. A percentage is null where the mean size is within the margin. Agreement between methods doesn't show that they're right.", "quantities": [{"quantity": "the mean surface energy of its two faces, in J/m²", "methods_and_checks": ["Single points, in VASP unless another code is named, on r²SCAN+rVV10 structures that the learned potential PET-MAD searched, at 0 K with static nuclei. One-shot HSE06 is HSE06's energy and levels on r²SCAN+rVV10's orbitals, without self-consistency. It hasn't been checked against measurements. A search with twice the effort, from another seed, found a lower form, by over 0.02 J/m², in 3 of 34 films with an ending or moved ions that keep their phase. The largest gain was 0.09 J/m², or 8% of their mean surface energy. The records give the forms so found, but a film with no such start may have missed as much."], "members": [{"member": "2 layers", "note": "A film that we count as having left this phase is 0.37 J/m² lower in r²SCAN+rVV10. Any faces with which it leaves its phase are passed over, so its faces needn't be those that it has at other thicknesses. Its polar shift is only rough, and can be off by up to 40% of the crystal's. It's taken from its middle cations' bonded anions alone, as the film is too thin or too rearranged for their whole cages.", "r²SCAN+rVV10": 1.758, "r²SCAN": 1.526, "PBEsol": 1.446, "LDA": 1.687, "one-shot HSE06": 1.415, "HSE06": 1.412}, {"member": "3 layers", "r²SCAN+rVV10": 1.569, "r²SCAN": 1.325, "PBEsol": 1.258, "LDA": 1.509, "one-shot HSE06": 1.214, "HSE06": 1.211}, {"member": "4 layers", "r²SCAN+rVV10": 1.601, "r²SCAN": 1.355, "PBEsol": 1.287, "LDA": 1.538, "one-shot HSE06": 1.247}, {"member": "5 layers", "r²SCAN+rVV10": 1.596, "r²SCAN": 1.349, "PBEsol": 1.282, "LDA": 1.533, "one-shot HSE06": 1.24}], "agreement": {"margin": 0.02, "all methods": {"on_each_member's_sign": {"agree": 4, "disagree": 0}, "on_each_pair's_order": {"agree": 5, "disagree": 0, "too_close_to_tell": 1}}, "r²SCAN against r²SCAN+rVV10": {"on_each_member's_sign": {"agree": 4, "disagree": 0}, "on_each_pair's_order": {"agree": 5, "disagree": 0, "too_close_to_tell": 1}, "mean_difference": -0.242, "mean_absolute_difference_as_percent_of_the_mean_size": 14.9, "mean_absolute_difference_in_changes_between_members_as_percent_of_their_mean_size": 8.2}, "PBEsol against r²SCAN+rVV10": {"on_each_member's_sign": {"agree": 4, "disagree": 0}, "on_each_pair's_order": {"agree": 5, "disagree": 0, "too_close_to_tell": 1}, "mean_difference": -0.313, "mean_absolute_difference_as_percent_of_the_mean_size": 19.2, "mean_absolute_difference_in_changes_between_members_as_percent_of_their_mean_size": 1.9}, "LDA against r²SCAN+rVV10": {"on_each_member's_sign": {"agree": 4, "disagree": 0}, "on_each_pair's_order": {"agree": 5, "disagree": 0, "too_close_to_tell": 1}, "mean_difference": -0.0643, "mean_absolute_difference_as_percent_of_the_mean_size": 3.9, "mean_absolute_difference_in_changes_between_members_as_percent_of_their_mean_size": 5.8}, "one-shot HSE06 against r²SCAN+rVV10": {"on_each_member's_sign": {"agree": 4, "disagree": 0}, "on_each_pair's_order": {"agree": 5, "disagree": 0, "too_close_to_tell": 1}, "mean_difference": -0.352, "mean_absolute_difference_as_percent_of_the_mean_size": 21.6, "mean_absolute_difference_in_changes_between_members_as_percent_of_their_mean_size": 7.0}, "HSE06 against r²SCAN+rVV10": {"on_each_member's_sign": {"agree": 2, "disagree": 0}, "on_each_pair's_order": {"agree": 1, "disagree": 0}, "mean_difference": -0.352, "mean_absolute_difference_as_percent_of_the_mean_size": 21.2, "mean_absolute_difference_in_changes_between_members_as_percent_of_their_mean_size": 6.3}}}, {"quantity": "the film's energy over the compound's usual crystal, in meV per cation", "methods_and_checks": ["Single points, in VASP unless another code is named, on r²SCAN+rVV10 structures that the learned potential PET-MAD searched, at 0 K with static nuclei. One-shot HSE06 is HSE06's energy and levels on r²SCAN+rVV10's orbitals, without self-consistency. It hasn't been checked against measurements. A search with twice the effort, from another seed, found a lower form, by over 0.02 J/m², in 3 of 34 films with an ending or moved ions that keep their phase. The largest gain was 0.09 J/m², or 8% of their mean surface energy. The records give the forms so found, but a film with no such start may have missed as much."], "members": [{"member": "2 layers", "note": "A film that we count as having left this phase is 0.37 J/m² lower in r²SCAN+rVV10. Any faces with which it leaves its phase are passed over, so its faces needn't be those that it has at other thicknesses. Its polar shift is only rough, and can be off by up to 40% of the crystal's. It's taken from its middle cations' bonded anions alone, as the film is too thin or too rearranged for their whole cages.", "r²SCAN+rVV10": 1283.8, "r²SCAN": 1135.1, "PBEsol": 1079.6, "LDA": 1237.9, "one-shot HSE06": 1068.2, "HSE06": 1066.3}, {"member": "3 layers", "r²SCAN+rVV10": 779.5, "r²SCAN": 680.2, "PBEsol": 649.2, "LDA": 756.0, "one-shot HSE06": 639.2, "HSE06": 638.4}, {"member": "4 layers", "r²SCAN+rVV10": 605.4, "r²SCAN": 534.6, "PBEsol": 511.1, "LDA": 588.0, "one-shot HSE06": 507.7}, {"member": "5 layers", "r²SCAN+rVV10": 490.9, "r²SCAN": 436.9, "PBEsol": 418.3, "LDA": 477.6, "one-shot HSE06": 417.5}], "agreement": {"margin": 3.0, "all methods": {"on_each_member's_sign": {"agree": 4, "disagree": 0}, "on_each_pair's_order": {"agree": 6, "disagree": 0}}, "r²SCAN against r²SCAN+rVV10": {"on_each_member's_sign": {"agree": 4, "disagree": 0}, "on_each_pair's_order": {"agree": 6, "disagree": 0}, "mean_difference": -93.2, "mean_absolute_difference_as_percent_of_the_mean_size": 11.8, "mean_absolute_difference_in_changes_between_members_as_percent_of_their_mean_size": 12.2}, "PBEsol against r²SCAN+rVV10": {"on_each_member's_sign": {"agree": 4, "disagree": 0}, "on_each_pair's_order": {"agree": 6, "disagree": 0}, "mean_difference": -125.0, "mean_absolute_difference_as_percent_of_the_mean_size": 15.9, "mean_absolute_difference_in_changes_between_members_as_percent_of_their_mean_size": 16.9}, "LDA against r²SCAN+rVV10": {"on_each_member's_sign": {"agree": 4, "disagree": 0}, "on_each_pair's_order": {"agree": 6, "disagree": 0}, "mean_difference": -25.0, "mean_absolute_difference_as_percent_of_the_mean_size": 3.2, "mean_absolute_difference_in_changes_between_members_as_percent_of_their_mean_size": 4.1}, "one-shot HSE06 against r²SCAN+rVV10": {"on_each_member's_sign": {"agree": 4, "disagree": 0}, "on_each_pair's_order": {"agree": 6, "disagree": 0}, "mean_difference": -132.0, "mean_absolute_difference_as_percent_of_the_mean_size": 16.7, "mean_absolute_difference_in_changes_between_members_as_percent_of_their_mean_size": 18.4}, "HSE06 against r²SCAN+rVV10": {"on_each_member's_sign": {"agree": 2, "disagree": 0}, "on_each_pair's_order": {"agree": 1, "disagree": 0}, "mean_difference": -179.0, "mean_absolute_difference_as_percent_of_the_mean_size": 17.4, "mean_absolute_difference_in_changes_between_members_as_percent_of_their_mean_size": 15.1}}}, {"quantity": "the film's gap, in eV", "methods_and_checks": ["Single points, in VASP unless another code is named, on r²SCAN+rVV10 structures that the learned potential PET-MAD searched, at 0 K with static nuclei. One-shot HSE06 is HSE06's energy and levels on r²SCAN+rVV10's orbitals, without self-consistency. The crystals' ionisation energies in HSE06, one-shot or self-consistent, against 9 from photoemission on oxides and GaN: 7% off on average (our mark is 10%), and 3 are too large in size; the changes between them are 71% off (mark 50%), and 24 of 27 go the right way. This missed our marks. A search with twice the effort, from another seed, found a lower form, by over 0.02 J/m², in 3 of 34 films with an ending or moved ions that keep their phase. The largest gain was 0.09 J/m², or 8% of their mean surface energy. The records give the forms so found, but a film with no such start may have missed as much. One-shot gaps are wider than self-consistent ones by 10% in TiO2, 32% in CeO2, and within 5% of them in our other compounds that had both."], "members": [{"member": "2 layers", "note": "A film that we count as having left this phase is 0.37 J/m² lower in r²SCAN+rVV10. Any faces with which it leaves its phase are passed over, so its faces needn't be those that it has at other thicknesses. Its polar shift is only rough, and can be off by up to 40% of the crystal's. It's taken from its middle cations' bonded anions alone, as the film is too thin or too rearranged for their whole cages.", "r²SCAN+rVV10": 2.95, "one-shot HSE06": 4.04, "HSE06": 3.88}, {"member": "3 layers", "r²SCAN+rVV10": 4.25, "one-shot HSE06": 5.48, "HSE06": 5.36}, {"member": "4 layers", "r²SCAN+rVV10": 4.22, "one-shot HSE06": 5.43}, {"member": "5 layers", "r²SCAN+rVV10": 4.2, "one-shot HSE06": 5.41}], "agreement": {"margin": 0.05, "all methods": {"on_each_member's_sign": {"agree": 4, "disagree": 0}, "on_each_pair's_order": {"agree": 3, "disagree": 0, "too_close_to_tell": 3}}, "one-shot HSE06 against r²SCAN+rVV10": {"on_each_member's_sign": {"agree": 4, "disagree": 0}, "on_each_pair's_order": {"agree": 3, "disagree": 0, "too_close_to_tell": 3}, "mean_difference": 1.19, "mean_absolute_difference_as_percent_of_the_mean_size": 30.3, "mean_absolute_difference_in_changes_between_members_as_percent_of_their_mean_size": 10.7}, "HSE06 against r²SCAN+rVV10": {"on_each_member's_sign": {"agree": 2, "disagree": 0}, "on_each_pair's_order": {"agree": 1, "disagree": 0}, "mean_difference": 1.02, "mean_absolute_difference_as_percent_of_the_mean_size": 28.3, "mean_absolute_difference_in_changes_between_members_as_percent_of_their_mean_size": 13.8}}}, {"quantity": "the crystal's ionisation energy through the film's faces, as their mean, in eV", "methods_and_checks": ["Single points, in VASP unless another code is named, on r²SCAN+rVV10 structures that the learned potential PET-MAD searched, at 0 K with static nuclei. One-shot HSE06 is HSE06's energy and levels on r²SCAN+rVV10's orbitals, without self-consistency. The crystals' ionisation energies in HSE06, one-shot or self-consistent, against 9 from photoemission on oxides and GaN: 7% off on average (our mark is 10%), and 3 are too large in size; the changes between them are 71% off (mark 50%), and 24 of 27 go the right way. This missed our marks. A search with twice the effort, from another seed, found a lower form, by over 0.02 J/m², in 3 of 34 films with an ending or moved ions that keep their phase. The largest gain was 0.09 J/m², or 8% of their mean surface energy. The records give the forms so found, but a film with no such start may have missed as much. One-shot gaps are wider than self-consistent ones by 10% in TiO2, 32% in CeO2, and within 5% of them in our other compounds that had both."], "members": [{"member": "2 layers", "note": "A film that we count as having left this phase is 0.37 J/m² lower in r²SCAN+rVV10. Any faces with which it leaves its phase are passed over, so its faces needn't be those that it has at other thicknesses. Its polar shift is only rough, and can be off by up to 40% of the crystal's. It's taken from its middle cations' bonded anions alone, as the film is too thin or too rearranged for their whole cages.", "r²SCAN+rVV10": 7.15, "one-shot HSE06": 7.91, "HSE06": 7.88}, {"member": "3 layers", "r²SCAN+rVV10": 7.24, "one-shot HSE06": 7.99, "HSE06": 7.95}, {"member": "4 layers", "r²SCAN+rVV10": 7.23, "one-shot HSE06": 7.98}, {"member": "5 layers", "r²SCAN+rVV10": 7.2, "one-shot HSE06": 7.95}], "agreement": {"margin": 0.05, "all methods": {"on_each_member's_sign": {"agree": 4, "disagree": 0}, "on_each_pair's_order": {"agree": 2, "disagree": 0, "too_close_to_tell": 4}}, "one-shot HSE06 against r²SCAN+rVV10": {"on_each_member's_sign": {"agree": 4, "disagree": 0}, "on_each_pair's_order": {"agree": 2, "disagree": 0, "too_close_to_tell": 4}, "mean_difference": 0.752, "mean_absolute_difference_as_percent_of_the_mean_size": 10.4, "mean_absolute_difference_in_changes_between_members_as_percent_of_their_mean_size": null}, "HSE06 against r²SCAN+rVV10": {"on_each_member's_sign": {"agree": 2, "disagree": 0}, "on_each_pair's_order": {"agree": 1, "disagree": 0}, "mean_difference": 0.72, "mean_absolute_difference_as_percent_of_the_mean_size": 10.0, "mean_absolute_difference_in_changes_between_members_as_percent_of_their_mean_size": 22.2}}}, {"quantity": "the energy of the change from the bare film, in eV for each pair of charges", "methods_and_checks": ["Single points, in VASP unless another code is named, on r²SCAN+rVV10 structures that the learned potential PET-MAD searched, at 0 K with static nuclei. One-shot HSE06 is HSE06's energy and levels on r²SCAN+rVV10's orbitals, without self-consistency. It hasn't been checked against measurements. A search with twice the effort, from another seed, found a lower form, by over 0.02 J/m², in 3 of 34 films with an ending or moved ions that keep their phase. The largest gain was 0.09 J/m², or 8% of their mean surface energy. The records give the forms so found, but a film with no such start may have missed as much."], "members": [{"member": "2 layers", "note": "A film that we count as having left this phase is 0.37 J/m² lower in r²SCAN+rVV10. Any faces with which it leaves its phase are passed over, so its faces needn't be those that it has at other thicknesses. Its polar shift is only rough, and can be off by up to 40% of the crystal's. It's taken from its middle cations' bonded anions alone, as the film is too thin or too rearranged for their whole cages.", "r²SCAN+rVV10": 2.586, "r²SCAN": 2.558, "PBEsol": 2.376, "LDA": 2.407, "one-shot HSE06": 2.565, "HSE06": 2.561}, {"member": "3 layers", "r²SCAN+rVV10": -0.272, "r²SCAN": -0.324, "PBEsol": -0.29, "LDA": -0.082, "one-shot HSE06": -0.265, "HSE06": -0.256}, {"member": "4 layers", "r²SCAN+rVV10": -0.333, "r²SCAN": -0.326, "PBEsol": -0.388, "LDA": -0.28, "one-shot HSE06": -0.248}, {"member": "5 layers", "r²SCAN+rVV10": -0.75, "r²SCAN": -0.727, "PBEsol": -0.776, "LDA": -0.649, "one-shot HSE06": -0.624}], "agreement": {"margin": 0.03, "all methods": {"on_each_member's_sign": {"agree": 4, "disagree": 0}, "on_each_pair's_order": {"agree": 5, "disagree": 0, "too_close_to_tell": 1}}, "r²SCAN against r²SCAN+rVV10": {"on_each_member's_sign": {"agree": 4, "disagree": 0}, "on_each_pair's_order": {"agree": 5, "disagree": 0, "too_close_to_tell": 1}, "mean_difference": -0.0125, "mean_absolute_difference_as_percent_of_the_mean_size": 2.8, "mean_absolute_difference_in_changes_between_members_as_percent_of_their_mean_size": 2.6}, "PBEsol against r²SCAN+rVV10": {"on_each_member's_sign": {"agree": 4, "disagree": 0}, "on_each_pair's_order": {"agree": 6, "disagree": 0}, "mean_difference": -0.0772, "mean_absolute_difference_as_percent_of_the_mean_size": 7.8, "mean_absolute_difference_in_changes_between_members_as_percent_of_their_mean_size": 6.0}, "LDA against r²SCAN+rVV10": {"on_each_member's_sign": {"agree": 4, "disagree": 0}, "on_each_pair's_order": {"agree": 6, "disagree": 0}, "mean_difference": 0.0413, "mean_absolute_difference_as_percent_of_the_mean_size": 13.3, "mean_absolute_difference_in_changes_between_members_as_percent_of_their_mean_size": 11.5}, "one-shot HSE06 against r²SCAN+rVV10": {"on_each_member's_sign": {"agree": 4, "disagree": 0}, "on_each_pair's_order": {"agree": 5, "disagree": 0, "too_close_to_tell": 1}, "mean_difference": 0.0493, "mean_absolute_difference_as_percent_of_the_mean_size": 6.1, "mean_absolute_difference_in_changes_between_members_as_percent_of_their_mean_size": 5.2}, "HSE06 against r²SCAN+rVV10": {"on_each_member's_sign": {"agree": 2, "disagree": 0}, "on_each_pair's_order": {"agree": 1, "disagree": 0}, "mean_difference": -0.0045, "mean_absolute_difference_as_percent_of_the_mean_size": 1.4, "mean_absolute_difference_in_changes_between_members_as_percent_of_their_mean_size": 1.4}}}, {"quantity": "the mean surface stress, in N/m", "methods_and_checks": ["Single points, in VASP unless another code is named, on r²SCAN+rVV10 structures that the learned potential PET-MAD searched, at 0 K with static nuclei. One-shot HSE06 is HSE06's energy and levels on r²SCAN+rVV10's orbitals, without self-consistency. It hasn't been checked against measurements. A search with twice the effort, from another seed, found a lower form, by over 0.02 J/m², in 3 of 34 films with an ending or moved ions that keep their phase. The largest gain was 0.09 J/m², or 8% of their mean surface energy. The records give the forms so found, but a film with no such start may have missed as much."], "members": [{"member": "2 layers", "note": "A film that we count as having left this phase is 0.37 J/m² lower in r²SCAN+rVV10. Any faces with which it leaves its phase are passed over, so its faces needn't be those that it has at other thicknesses. Its polar shift is only rough, and can be off by up to 40% of the crystal's. It's taken from its middle cations' bonded anions alone, as the film is too thin or too rearranged for their whole cages.", "r²SCAN+rVV10": 3.03}, {"member": "3 layers", "r²SCAN+rVV10": 3.81}, {"member": "4 layers", "r²SCAN+rVV10": 3.98}, {"member": "5 layers", "r²SCAN+rVV10": 3.94}]}, {"quantity": "the vacuum's level beside the polarisation's negative face, over that beside its positive one, in eV", "methods_and_checks": ["Single points, in VASP unless another code is named, on r²SCAN+rVV10 structures that the learned potential PET-MAD searched, at 0 K with static nuclei. One-shot HSE06 is HSE06's energy and levels on r²SCAN+rVV10's orbitals, without self-consistency. It hasn't been checked against measurements. A search with twice the effort, from another seed, found a lower form, by over 0.02 J/m², in 3 of 34 films with an ending or moved ions that keep their phase. The largest gain was 0.09 J/m², or 8% of their mean surface energy. The records give the forms so found, but a film with no such start may have missed as much."], "members": [{"member": "2 layers", "note": "A film that we count as having left this phase is 0.37 J/m² lower in r²SCAN+rVV10. Any faces with which it leaves its phase are passed over, so its faces needn't be those that it has at other thicknesses. Its polar shift is only rough, and can be off by up to 40% of the crystal's. It's taken from its middle cations' bonded anions alone, as the film is too thin or too rearranged for their whole cages.", "r²SCAN+rVV10": -0.41, "r²SCAN": -0.41, "PBEsol": -0.38, "LDA": -0.37}, {"member": "3 layers", "r²SCAN+rVV10": -0.16, "r²SCAN": -0.16, "PBEsol": -0.14, "LDA": -0.14}, {"member": "4 layers", "r²SCAN+rVV10": -0.18, "r²SCAN": -0.18, "PBEsol": -0.16, "LDA": -0.15}, {"member": "5 layers", "r²SCAN+rVV10": -0.26, "r²SCAN": -0.26, "PBEsol": -0.22, "LDA": -0.22}], "agreement": {"margin": 0.05, "all methods": {"on_each_member's_sign": {"agree": 4, "disagree": 0}, "on_each_pair's_order": {"agree": 5, "disagree": 0, "too_close_to_tell": 1}}, "r²SCAN against r²SCAN+rVV10": {"on_each_member's_sign": {"agree": 4, "disagree": 0}, "on_each_pair's_order": {"agree": 5, "disagree": 0, "too_close_to_tell": 1}, "mean_difference": 0.0, "mean_absolute_difference_as_percent_of_the_mean_size": 0.0, "mean_absolute_difference_in_changes_between_members_as_percent_of_their_mean_size": 0.0}, "PBEsol against r²SCAN+rVV10": {"on_each_member's_sign": {"agree": 4, "disagree": 0}, "on_each_pair's_order": {"agree": 5, "disagree": 0, "too_close_to_tell": 1}, "mean_difference": 0.0275, "mean_absolute_difference_as_percent_of_the_mean_size": 10.9, "mean_absolute_difference_in_changes_between_members_as_percent_of_their_mean_size": 8.4}, "LDA against r²SCAN+rVV10": {"on_each_member's_sign": {"agree": 4, "disagree": 0}, "on_each_pair's_order": {"agree": 5, "disagree": 0, "too_close_to_tell": 1}, "mean_difference": 0.0325, "mean_absolute_difference_as_percent_of_the_mean_size": 12.9, "mean_absolute_difference_in_changes_between_members_as_percent_of_their_mean_size": 8.4}}}, {"quantity": "the polar shift in the film's middle, as a percentage of the crystal's", "methods_and_checks": ["Single points, in VASP unless another code is named, on r²SCAN+rVV10 structures that the learned potential PET-MAD searched, at 0 K with static nuclei. One-shot HSE06 is HSE06's energy and levels on r²SCAN+rVV10's orbitals, without self-consistency. It hasn't been checked against measurements. A search with twice the effort, from another seed, found a lower form, by over 0.02 J/m², in 3 of 34 films with an ending or moved ions that keep their phase. The largest gain was 0.09 J/m², or 8% of their mean surface energy. The records give the forms so found, but a film with no such start may have missed as much."], "members": [{"member": "2 layers", "note": "A film that we count as having left this phase is 0.37 J/m² lower in r²SCAN+rVV10. Any faces with which it leaves its phase are passed over, so its faces needn't be those that it has at other thicknesses. Its polar shift is only rough, and can be off by up to 40% of the crystal's. It's taken from its middle cations' bonded anions alone, as the film is too thin or too rearranged for their whole cages."}, {"member": "3 layers", "r²SCAN+rVV10": 96.0}, {"member": "4 layers", "r²SCAN+rVV10": 105.0}, {"member": "5 layers", "r²SCAN+rVV10": 108.0}]}]}